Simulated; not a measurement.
{"formula": "CaAu8Al4", "space_group": "I4/mmm", "property": "Mössbauer parameters", "of": {"nucleus": "197Au"}, "method": {"name": "r²SCAN", "program": "dft", "known_error": "Those of linear gold(I) were 11 to 38% too small, and those of square-planar gold(III) up to 1.9 mm/s off, most of all where the measured one is near zero."}, "notes": ["Spin–orbit coupling is left out, which can move the gradients at and beside Au. In our tests it moved some heavy elements' by next to nothing, and Bi's in Bi₂Se₃ by over half.", "The line was fitted to shifts from −1.47 to +2.45 mm/s, so one outside that range may be further off."], "caution": "Some of these results are doubtful; see the notes after them.", "values": {"sites": {"Au1": {"isomer_shift_mm_per_s": null, "quadrupole_splitting_mm_per_s": 1.45, "Vzz_1e21_V_per_m2": 13.2, "asymmetry": 0.46, "Vzz_axis": "at right angles to c (towards a neighbouring Ca)"}, "Au2": {"isomer_shift_mm_per_s": null, "quadrupole_splitting_mm_per_s": -0.71, "Vzz_1e21_V_per_m2": -6.69, "asymmetry": 0.0, "Vzz_axis": "at right angles to c"}}}, "structure": {"cell": {"a": 9.081, "c": 5.579}, "sites": [["Ca", "2a", 0, 0, 0], ["Au", "8i", 0.3239, 0, 0], ["Au", "8j", 0.2777, 0.5, 0], ["Al", "8f", 0.25, 0.25, 0.25]], "relaxed_in": "r²SCAN", "starting_structure": "a calculated one from the Open Quantum Materials Database"}, "ground_state": {"method": "r²SCAN", "program": "dft", "energy_above_hull_meV_per_atom": 15, "magnetic_order": "none"}, "notes_on_the_results": {"notes": ["The parameters are for atoms at rest. Velocities are for the γ ray of 77.3 keV. The splitting has the sign of eQVzz, for the ground level's tabulated quadrupole moment Q of +547 mb (Stone, IAEA, INDC(NDS)-0833, 2021). A site's number counts its element's sites in the structure's order.", "At Au1 the isomer shift comes out as +2.76 mm/s.", "At Au2 the isomer shift comes out as +2.06 mm/s.", "At Au2, a coarser mesh of k-points changes the quadrupole splitting by 0.07 mm/s.", "By Löwdin's projections in the DFT code, Au1's d orbitals hold 9.67 electrons, and dxy + dx²−y² − (dxz + dyz)/2 − dz² is −0.05, with z along the axis of Vzz; Au2's d orbitals hold 9.66 electrons, and dxy + dx²−y² − (dxz + dyz)/2 − dz² is +0.08, with z along the axis of Vzz. These counts move charge from anions to cations, so they compare only between sites with like neighbours, and to about 0.03 electron. A positive imbalance makes Vzz more positive, but uneven p orbitals, which aren't counted, often outweigh it.", "The isomer shift is against a source in Pt, from the density at the nucleus by a straight line that is fitted to the measured shifts of 12 sites. It misses those by nearly a fifth of their range, so the shift isn't given as a value."]}, "run_times": {"this_property": ["r²SCAN single point with electric field gradients (13 atoms, 864 k-points): 1.8 min on 4 vCPUs (Intel Xeon).", "r²SCAN single point with electric field gradients on a coarser k-mesh as a check (13 atoms, 384 k-points): 24 s on 4 vCPUs (Intel Xeon).", "r²SCAN single point (13 atoms, 384 k-points): 36 s on 4 vCPUs (AMD EPYC).", "Together these used 11 vCPU-minutes."]}}